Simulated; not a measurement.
{"formula": "Ce2InGe2", "space_group": "P4/mbm", "property": "a calculation that gave no result", "of": {"calculation": "a slab", "settings": {"faces": 3, "most_electrons": 2100, "hybrid_electrons": 1200, "states": true, "thickness": 12, "hybrid": false}, "face": "(1 1 0)", "cut": "2 of 2"}, "method": {"name": "a slab, for the crystal as relaxed in r²SCAN", "program": "dft"}, "notes": ["The remaining notes are on the crystal's structure and ground state.", "r²SCAN leaves the 4f electron of trivalent Ce at the Fermi level, which can make an insulator a metal. A partly filled 4f shell has several states in r²SCAN, and a calculation can end in one that is up to 0.1 eV per atom above the lowest.", "r²SCAN can give a metal moments that are too large, or that the real one lacks, and can choose the wrong order."], "caution": "The crystal's structure or ground state is in some doubt; see the notes after the results.", "structure": {"cell": {"a": 7.578, "c": 4.37}, "sites": [["Ce", "4g", 0.1814, 0.6814, 0], ["In", "2b", 0, 0, 0.5], ["Ge", "4h", 0.3832, 0.8832, 0.5]], "relaxed_in": "r²SCAN", "starting_structure": "a measured one from the Crystallography Open Database"}, "ground_state": {"method": "r²SCAN", "program": "dft", "energy_above_hull_meV_per_atom": 0, "magnetic_order": "antiferromagnetic", "kind_of_order_is_decided_in_this_method": false}, "notes_on_the_results": {"notes": ["The slab of (1 1 0) gave no values. A run needed more time or memory than it was given.", "The remaining notes are on the crystal's structure and ground state.", "The magnetic order is undecided, since the lowest states are too close to rank with confidence."]}, "run_times": {"this_calculation": ["The learned potential PET-OMat, first guess at the structure, which DFT may not use (20 atoms): 10 s on 4 vCPUs (AMD EPYC).", "The learned potential PET-OMat, screening and relaxations of candidate slabs, 4 runs: from 35 s (at most 96 atoms, 1 face) to 1.7 min (at most 96 atoms, 9 faces) on 16 vCPUs (AMD EPYC), summing to 4.7 min.", "r²SCAN relaxation in a fixed cell, with its SCF unconverged, 5 runs (spin-polarised, cell with vacuum): from 32 min (20 atoms, 36 k-points) to 89 min (40 atoms, 27 k-points) on 16 vCPUs (Intel Xeon), summing to 5.0 h.", "r²SCAN relaxation in a fixed cell, with its SCF unconverged (80 atoms, 18 k-points, spin-polarised, cell with vacuum): 2.8 h on 32 vCPUs (AMD EPYC).", "r²SCAN relaxation in a fixed cell, unfinished, 4 runs (spin-polarised, cell with vacuum): from 5.0 h (40 atoms, 27 k-points) to 5.0 h (80 atoms, 18 k-points) on 32 vCPUs (Intel Xeon), summing to 20 h.", "r²SCAN relaxation in a fixed cell (20 atoms, 36 k-points, spin-polarised, cell with vacuum, 5 steps): 80 min on 32 vCPUs (Intel Xeon).", "r²SCAN single point, with its SCF unconverged (20 atoms, 78 k-points, spin-polarised, cell with vacuum): 29 min on 16 vCPUs (Intel Xeon).", "r²SCAN single point (20 atoms, 78 k-points, spin-polarised, cell with vacuum): 83 min on 32 vCPUs (Intel Xeon).", "r²SCAN single point (20 atoms, 546 k-points, spin-polarised): 17 min on 16 vCPUs (Intel Xeon).", "r²SCAN relaxation in a fixed cell, out of memory, 2 runs (spin-polarised, cell with vacuum): 2 s (40 atoms, 20 k-points) and 6 s (80 atoms, 18 k-points) on 32 vCPUs (Intel Xeon).", "Together these used 912 vCPU-hours."]}}